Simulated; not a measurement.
{"formula": "MoCoNi6", "space_group": "Amm2", "property": "Bader charges", "method": {"name": "r²SCAN, with Bader's analysis of the density", "program": "our DFT code", "known_error": "In our tests on over 100 crystals, our DFT code's and VASP's mean charges of an element differed by 0.01 e in the median, and by about 0.3 e at most, in perchlorates, where our DFT code's match a calculation with all the electrons."}, "notes": ["Sites are numbered by element in the order of the structure's list, and are given only where an element's atoms differ by 0.05 e or more.", "A Bader charge is not an oxidation state: in a salt it's usually smaller, and in an alloy it also counts how the atoms share the space.", "Our own script averages the atoms' charges, and gives any maximum of the density on a bond between two like atoms of a non-metal or metalloid to those atoms.", "Electrons between the atoms, as in an electride, count as an atom's unless the density has a maximum there.", "The remaining notes are on the crystal's structure and ground state.", "r²SCAN puts the magnetic metals Cr, Fe and Co too low in energy beside many of their compounds, so one that has been made can seem unstable, most of all where that element is among its competing phases.", "r²SCAN can give a metal moments that are too large, or that the real one lacks, and can choose the wrong order."], "structure": {"cell": {"a": 3.494, "b": 7.166, "c": 7.077}, "sites": [["Mo", "2a", 0, 0, 0], ["Co", "2b", 0.5, 0, 0.255], ["Ni", "2a", 0, 0, 0.4988], ["Ni", "2b", 0.5, 0, 0.7483], ["Ni", "4d", 0, 0.2494, 0.25], ["Ni", "4e", 0.5, 0.2484, 0.5003]], "relaxed_in": "r²SCAN", "starting_structure": "a calculated one from the Alexandria database"}, "values": {"mean_charges_e": {"Mo": 0.74, "Co": 0.06, "Ni": -0.13}, "charges_of_unlike_sites_e": {"Ni1": 0.02, "Ni2": -0.14, "Ni3": -0.17, "Ni4": -0.17}, "mean_basin_volumes_Å3": {"Mo": 12.7, "Co": 10.6, "Ni": 10.9}}, "ground_state": {"method": "r²SCAN", "program": "our DFT code", "energy_above_hull_meV_per_atom": 80, "magnetic_order": "ferromagnetic"}, "run_times": {"this_property": ["Our DFT code, r²SCAN single point with Bader charges (8 atoms, 1,008 k-points, spin-polarised): 71 s on 16 vCPUs (AMD EPYC)."]}}